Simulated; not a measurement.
{"formula": "La2RhGa8", "space_group": "P4/mmm", "property": "electric field gradients and quadrupole couplings", "method": {"name": "r²SCAN", "program": "dft", "known_error": "In our tests on 74 crystals, 83 quadrupole couplings of various elements lay typically 10% from the measured ones, and within 25% four times in five, though small ones can be far off."}, "notes": ["The gradients are for atoms at rest. Vzz is the tensor's principal value of largest size. A coupling is the size of eQVzz/h, for the isotope's tabulated quadrupole moment Q (Stone, IAEA, INDC(NDS)-0833, 2021). A site's number counts its element's sites in the structure's order."], "caution": "Some of these results are doubtful; see the notes after them.", "structure": {"cell": {"a": 4.409, "c": 11.528}, "sites": [["La", "2g", 0, 0, 0.3041], ["Rh", "1a", 0, 0, 0], ["Ga", "2e", 0, 0.5, 0.5], ["Ga", "2h", 0.5, 0.5, 0.2938], ["Ga", "4i", 0, 0.5, 0.1142]], "relaxed_in": "r²SCAN", "starting_structure": "a calculated one from the Alexandria database"}, "values": {"sites": {"La": {"Vzz_1e21_V_per_m2": null}, "Rh": {"Vzz_1e21_V_per_m2": -2.64, "asymmetry": 0.0}, "Ga1": {"Vzz_1e21_V_per_m2": 7.12, "asymmetry": 0.24, "Vzz_axis": "at right angles to c", "isotope": "69Ga", "quadrupole_coupling_size_MHz": 29.4, "highest_NQR_line_MHz": 14.9}, "Ga2": {"Vzz_1e21_V_per_m2": 5.29, "asymmetry": 0.0, "Vzz_axis": "along c", "isotope": "69Ga", "quadrupole_coupling_size_MHz": 21.9, "highest_NQR_line_MHz": 10.9}, "Ga3": {"Vzz_1e21_V_per_m2": 13.1, "asymmetry": 0.37, "Vzz_axis": "at right angles to c", "isotope": "69Ga", "quadrupole_coupling_size_MHz": 54.1, "highest_NQR_line_MHz": 27.7}}}, "ground_state": {"method": "r²SCAN", "program": "dft", "energy_above_hull_meV_per_atom": 125, "magnetic_order": "none"}, "notes_on_the_results": {"notes": ["In 10²¹ V/m², Vzz comes out as −0.33 (asymmetry 0.00) at La. That isn't given as a value, since it changes much with the k-points.", "By Löwdin's projections, Ga1's p orbital along the axis of Vzz holds 0.50 electrons, and the two across it 0.66 each on average; Ga2's p orbital along the axis of Vzz holds 0.58 electrons, and the two across it 0.67 each on average; Ga3's p orbital along the axis of Vzz holds 0.48 electrons, and the two across it 0.73 each on average. These counts move charge from anions to cations, so they compare only between sites with like neighbours, and to about 0.03 electron. In our tests such counts followed large changes of a gradient, but not always those of about 10%.", "At Rh, a coarser mesh of k-points may change the gradient by up to a quarter, or by 0.04 × 10²¹ V/m² where it is small."]}, "run_times": {"this_property": ["r²SCAN single point with electric field gradients (11 atoms, 800 k-points): 11 s on 16 vCPUs (AMD EPYC).", "r²SCAN single point with electric field gradients (11 atoms, 384 k-points): 28 s on 4 vCPUs (Intel Xeon).", "r²SCAN single point (11 atoms, 384 k-points): 38 s on 4 vCPUs (Intel Xeon).", "Together these used 7.3 vCPU-minutes."]}}